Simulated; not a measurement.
{"formula": "KNaSO4", "space_group": "P3m1", "property": "band gap", "method": {"name": "HSE06, without phonons or spin–orbit coupling, but for the values that name the coupling", "program": "dft"}, "structure": {"cell": {"a": 5.581, "c": 7.16}, "sites": [["K", "1a", 0, 0, 0], ["K", "1b", "1/3", "2/3", 0.3328], ["Na", "1a", 0, 0, 0.4988], ["Na", "1c", "2/3", "1/3", 0.7011], ["S", "1b", "1/3", "2/3", 0.7718], ["S", "1c", "2/3", "1/3", 0.2258], ["O", "1b", "1/3", "2/3", 0.9756], ["O", "1c", "2/3", "1/3", 0.0205], ["O", "3d", 0.1891, 0.8109, 0.6981], ["O", "3d", 0.8107, 0.1893, 0.2984]], "relaxed_in": "r²SCAN", "starting_structure": "a calculated one from the Materials Project"}, "values": {"band_gap_eV": 7.08, "gap_type": "indirect", "valence_top_at": "A", "conduction_bottom_at": "Γ", "least_direct_gap_eV": 7.14, "least_direct_gap_at": "Γ", "band_gap_with_spin_orbit_eV": 7.08}, "ground_state": {"method": "r²SCAN", "program": "dft", "energy_above_hull_meV_per_atom": 14, "band_gap_eV": 6.01, "magnetic_order": "none"}, "notes_on_the_results": {"notes": ["Spin–orbit coupling doesn't change the gap in r²SCAN on this structure, and so is taken not to change HSE06's."], "on_the_method": {"known_error": "In our tests on 19 crystals other than halides to which it gave over 6 eV, HSE06 missed the measured gap, mostly an edge of absorption, by 0.65 eV on average, and was usually too narrow."}}, "run_times": {"this_property": ["HSE06 single point with band energies (14 atoms, 36 k-points, bands at 4 k-points): 24 s on 16 vCPUs (AMD EPYC).", "r²SCAN+SOC single point with band energies (14 atoms, 4×4×4 k-mesh, with a search for the band edges over many further k-points): 23 s on 16 vCPUs (AMD EPYC).", "Together these used 13 vCPU-minutes.", "Of these, the runs added for a study of the band edges with spin–orbit coupling (methods run: r²SCAN+SOC) used 6.1 vCPU-minutes.", "A calculation may also rest on runs that weren't added for it."]}}